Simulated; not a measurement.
{"formula": "RbBiNiCl6", "space_group": "P312", "property": "magnetic ground state among collinear orders", "method": {"name": "r²SCAN+U+rVV10 (U = 2.4 eV on Ni)", "program": "dft", "known_error": "On oxides and halides with a U in our tests, it told rightly whether a magnet has a net moment or is an antiferromagnet in 158 of 184, missed measured ordered moments by 0.3 μB on average, and gave an order to 10 of 11 that really have none. Its competing phases and elements may have used any of our builds. Put on one zero, their energies agreed within 0.13 meV per atom in nine of ten, but about one magnetic run in fifty ended in another state."}, "notes": ["The moments are spins alone, and a site's is that within a sphere whose radius is about 0.4 of its atom's shortest bond.", "The values with spin–orbit coupling rest on a further run, with no atom moved and the spins started along c. All the others leave it out.", "In our tests on five chlorides and bromides, the gap in r²SCAN with a U was up to 1.5 eV too narrow.", "With spin–orbit coupling a gap in r²SCAN+U+rVV10 is usually too narrow, so it needn't be nearer the real one than the gap without."], "caution": "Some of these results are doubtful; see the notes after them.", "structure": {"cell": {"a": 6.677, "c": 7.093}, "sites": [["Rb", "1a", 0, 0, 0], ["Bi", "1d", "1/3", "2/3", 0.5], ["Ni", "1f", "2/3", "1/3", 0.5], ["Cl", "6l", 0.3832, 0.033, 0.7038]], "relaxed_in": "r²SCAN+U+rVV10 (U = 2.4 eV on Ni)", "starting_structure": "a calculated one from the Alexandria database"}, "values": {"magnetic_order": "ferromagnetic", "kind_of_order_is_decided_in_this_method": false, "net_moment_μB_per_formula_unit": 2.0, "magnetisation_T": 0.085, "site_moments_μB": {"Ni": 1.7, "Cl": 0.04}, "with_spin_orbit": {"sizes_of_spin_moments_μB": {"Ni": 1.69}, "net_spin_moment_μB_per_formula_unit": 2.0}, "without_it_on_the_same_k_points": {"sizes_of_spin_moments_μB": {"Ni": 1.7}, "net_spin_moment_μB_per_formula_unit": 2.0}, "list_of_orders": [{"order": "spins opposed in 2/3 of the Ni–Ni pairs at 6.68 Å and none at 7.09 Å", "energy_meV_per_magnetic_atom": -0.1}, {"order": "spins opposed in 2/3 of the Ni–Ni pairs at 6.68 Å and all at 7.09 Å", "energy_meV_per_magnetic_atom": -0.1}, {"order": "spins opposed in none of the Ni–Ni pairs at 6.68 Å and all at 7.09 Å", "energy_meV_per_magnetic_atom": -0.1}, {"order": "parallel spins", "energy_meV_per_magnetic_atom": 0}]}, "ground_state": {"method": "r²SCAN+U+rVV10", "program": "dft", "energy_above_hull_meV_per_atom": 47}, "notes_on_the_results": {"notes": ["By their coarse meshes of k-points, the list's energies can be several meV off.", "The lowest orders that were compared lie within 1 meV per magnetic atom of each other, so in this method the crystal would order only below about 10 K, if at all, unless other pairs of spins couple more strongly.", "The magnetic order is undecided, since the lowest states are too close to rank with confidence. One of them has opposed spins and no net moment, and the values are for another.", "No state is clearly lower than this one, of those found from five collinear starts. The list's distances and energies, per Ni, are from rougher runs with fewer k-points, on the structure relaxed from parallel spins. With the full k-points, and relaxed only where that promised a gain, the best other state lies 0.1 meV per Ni lower. That is so slight that parallel spins are shown by convention. In the rougher runs, an opposed order at −0.1 meV per Ni has a gap in r²SCAN+U+rVV10 that is 0.06 eV wider than parallel spins'. The list leaves out the state without moments, which lies at +2419."]}}